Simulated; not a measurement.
{"series": "Exchange of hydroxide, oxide or water for H₄SiO₄, to give Zr(IV) with 2 × silicate, at a net charge of q", "what_changes": "the net charge q, by protons", "about": "These values are gathered from the members' own records, and the series may have further members that aren't given here. A pair of members is compared in the methods that have both. The methods disagree on it if two put it in opposite orders, each by more than any stated margin, and it's otherwise too close to tell if one is within that margin. Signs are counted likewise. A percentage is null where the mean size is within the margin. Agreement between methods doesn't show that they're right.", "quantities": [{"quantity": "log₁₀ K of exchange, with 12 outer waters", "methods_and_checks": ["Single points in def2-TZVPD and SMD water, with any CCSD(T) in a local approximation (DLPNO) and near its basis limit, on B3LYP-D4's structures and vibrations of the lowest forms that a learned potential proposed, at 25 °C. Any CCSD(T) has ωB97M-V's outer waters. All methods share their arrangements, which scatter by about 6 kJ/mol a solute, so small differences between members may be chance. We found too few measured constants of this sort to check it. As a rough guide, this is the check of our binding constants. Against 553 binding constants that were measured, or follow from measured constants, ωB97M-V's values with 12 outer waters were 2.5 powers of ten off on average (50% of their mean size), with a mean error of +1.8."], "members": [{"member": "q = +2", "note": "[Zr(H₃SiO₄)(OH)(H₂O)₆]²⁺ + H₄SiO₄ ⇌ [Zr(H₃SiO₄)₂(H₂O)₆]²⁺ + H₂O.", "ωB97M-V": 2.8, "PBE0-D3(BJ)": 1.9, "r²SCAN-D4": 1.2}, {"member": "q = 0", "note": "[Zr(H₃SiO₄)(OH)₃(H₂O)₂] + H₄SiO₄ ⇌ [Zr(H₃SiO₄)₂(OH)₂(H₂O)₃].", "ωB97M-V": 1.5, "PBE0-D3(BJ)": -1.6, "r²SCAN-D4": -1.3}], "agreement": {"margin": 0.5, "all methods": {"on_each_member's_sign": {"agree": 1, "disagree": 1}, "on_each_pair's_order": {"agree": 1, "disagree": 0}}, "PBE0-D3(BJ) against ωB97M-V": {"on_each_member's_sign": {"agree": 1, "disagree": 1}, "on_each_pair's_order": {"agree": 1, "disagree": 0}, "mean_difference": -2.0, "mean_absolute_difference_as_percent_of_the_mean_size": 93.0, "mean_absolute_difference_in_changes_between_members_as_percent_of_their_mean_size": 169.2}, "r²SCAN-D4 against ωB97M-V": {"on_each_member's_sign": {"agree": 1, "disagree": 1}, "on_each_pair's_order": {"agree": 1, "disagree": 0}, "mean_difference": -2.2, "mean_absolute_difference_as_percent_of_the_mean_size": 102.3, "mean_absolute_difference_in_changes_between_members_as_percent_of_their_mean_size": 92.3}}}, {"quantity": "log₁₀ K of exchange, with no outer waters", "methods_and_checks": ["Single points in def2-TZVPD and SMD water, with any CCSD(T) in a local approximation (DLPNO) and near its basis limit, on B3LYP-D4's structures and vibrations of the lowest forms that a learned potential proposed, at 25 °C. Each species' form was chosen by ωB97M-V, allowing for outer waters, and so needn't be its lowest without them, or in another method. We found too few measured constants of this sort to check it. As a rough guide, this is the check of our binding constants. Against 553 binding constants that were measured, or follow from measured constants, ωB97M-V's values with no outer waters were 9.3 powers of ten off on average (185% of their mean size), with a mean error of +9.3."], "members": [{"member": "q = +2", "note": "[Zr(H₃SiO₄)(OH)(H₂O)₆]²⁺ + H₄SiO₄ ⇌ [Zr(H₃SiO₄)₂(H₂O)₆]²⁺ + H₂O.", "ωB97M-V": 3.2, "PBE0-D3(BJ)": 3.6, "r²SCAN-D4": 3.0, "LC-ωPBE-D3(BJ)": 3.8}, {"member": "q = 0", "note": "[Zr(H₃SiO₄)(OH)₃(H₂O)₂] + H₄SiO₄ ⇌ [Zr(H₃SiO₄)₂(OH)₂(H₂O)₃].", "ωB97M-V": -0.4, "PBE0-D3(BJ)": -0.8, "r²SCAN-D4": 0.1, "LC-ωPBE-D3(BJ)": -0.8}], "agreement": {"margin": 0.5, "all methods": {"on_each_member's_sign": {"agree": 1, "disagree": 0, "too_close_to_tell": 1}, "on_each_pair's_order": {"agree": 1, "disagree": 0}}, "PBE0-D3(BJ) against ωB97M-V": {"on_each_member's_sign": {"agree": 1, "disagree": 0, "too_close_to_tell": 1}, "on_each_pair's_order": {"agree": 1, "disagree": 0}, "mean_difference": 0.0, "mean_absolute_difference_as_percent_of_the_mean_size": 22.2, "mean_absolute_difference_in_changes_between_members_as_percent_of_their_mean_size": 22.2}, "r²SCAN-D4 against ωB97M-V": {"on_each_member's_sign": {"agree": 1, "disagree": 0, "too_close_to_tell": 1}, "on_each_pair's_order": {"agree": 1, "disagree": 0}, "mean_difference": 0.15, "mean_absolute_difference_as_percent_of_the_mean_size": 19.4, "mean_absolute_difference_in_changes_between_members_as_percent_of_their_mean_size": 19.4}, "LC-ωPBE-D3(BJ) against ωB97M-V": {"on_each_member's_sign": {"agree": 1, "disagree": 0, "too_close_to_tell": 1}, "on_each_pair's_order": {"agree": 1, "disagree": 0}, "mean_difference": 0.1, "mean_absolute_difference_as_percent_of_the_mean_size": 27.8, "mean_absolute_difference_in_changes_between_members_as_percent_of_their_mean_size": 27.8}}}, {"quantity": "the product's shortest bond from the centre to that ligand, in Å", "methods_and_checks": ["B3LYP-D4 in C-PCM water, with no outer waters. Each species' form was chosen by ωB97M-V, allowing for outer waters, and so needn't be its lowest without them, or in another method."], "members": [{"member": "q = +2", "note": "In [Zr(H₃SiO₄)₂(H₂O)₆]²⁺.", "B3LYP-D4": 1.998}, {"member": "q = 0", "note": "In [Zr(H₃SiO₄)₂(OH)₂(H₂O)₃].", "B3LYP-D4": 2.074}]}]}